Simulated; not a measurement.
{"formula": "ZrNi2B2", "space_group": "Cmc2_1", "property": "plasma frequency and Fermi velocity", "method": {"name": "r²SCAN", "program": "The DFT code and BoltzTraP2 26.3.1", "known_error": "In our tests on 28 metals, its plasma frequencies missed the measured ones by 13% in the median and were mostly too high, most of all in the magnets Fe and FeSn, at 1.7 and 2.6 times the measured."}, "notes": ["BoltzTraP2 interpolated the bands from 855 irreducible k-points. The sums over the Fermi surface are at 300 K, without spin–orbit coupling. The plasma frequency is Drude's, unscreened. All electrons are taken to have one mean free path λ, which isn't calculated. Correlations that make electrons heavier are left out."], "caution": "The crystal's structure or ground state is in some doubt; see the notes after the results.", "values": {"plasma_frequency_eV": 3.47, "rms_fermi_velocity_1e5_m_per_s": 2.84, "resistivity_times_mean_free_path_1e-16_ohm_m2": 12.6, "lowest_plasma_frequency_eV": 3.2, "highest_plasma_frequency_eV": 3.76, "resistivity_times_mean_free_path_along_best_axis_1e-16_ohm_m2": 11.2, "resistivity_times_mean_free_path_along_worst_axis_1e-16_ohm_m2": 14.9}, "structure": {"cell": {"a": 3.346, "b": 9.758, "c": 6.38}, "sites": [["Zr", "4a", 0, 0.0826, 0], ["Ni", "4a", 0, 0.1939, 0.392], ["Ni", "4a", 0, 0.3811, 0.1466], ["B", "4a", 0, 0.2594, 0.6982], ["B", "4a", 0, 0.4257, 0.8112]], "relaxed_in": "r²SCAN", "starting_structure": "a calculated one from the Alexandria database"}, "ground_state": {"method": "r²SCAN", "program": "dft", "energy_above_hull_meV_per_atom": 52, "magnetic_order": "none"}, "notes_on_the_results": {"notes": ["The plasma frequency is 3.76 eV along a, 3.44 along c and 3.20 along b, with a root mean square of 3.47. On their own k-mesh, these sums have 0.60 states per eV and atom at the Fermi level.", "The resistivity times λ is 11.2 × 10⁻¹⁶ Ω m² along a, 12.3 along c and 14.9 along b, with a harmonic mean of 12.6.", "The remaining notes are on the crystal's structure and ground state.", "Another structure of this formula, one from Alexandria in space group I4/mmm, lies 22 meV per atom below the crystal."]}, "run_times": {"this_property": ["r²SCAN single point with band energies, 5 runs (10 atoms, 432 k-points): from 16 s (bands at 144 k-points) to 29 s (bands at 855 k-points) on 16 vCPUs (Intel Xeon), summing to 1.7 min.", "BoltzTraP2, band interpolation and Boltzmann transport, 3 runs (10 atoms, 6 bands): from 3 s (144 irreducible k-points) to 5 s (855 irreducible k-points) on 4 vCPUs (AMD EPYC), summing to 11 s.", "Together these used 28 vCPU-minutes."]}}